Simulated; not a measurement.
{"formula": "La2PtZn4Ge3", "space_group": "P-4m2", "property": "Bader charges", "method": {"name": "r²SCAN, with Bader's analysis of the density", "program": "our DFT code", "known_error": "In our tests on over 100 crystals, our DFT code's and VASP's mean charges of an element differed by 0.01 e in the median, and by about 0.3 e at most, in perchlorates, where our DFT code's match a calculation with all the electrons."}, "notes": ["Sites are numbered by element in the order of the structure's list, and are given only where an element's atoms differ by 0.05 e or more.", "A Bader charge is not an oxidation state: in a salt it's usually smaller, and in an alloy it also counts how the atoms share the space.", "Our own script averages the atoms' charges, and gives any maximum of the density on a bond between two like atoms of a non-metal or metalloid to those atoms.", "Electrons between the atoms, as in an electride, count as an atom's unless the density has a maximum there.", "The values leave out spin–orbit coupling."], "values": {"mean_charges_e": {"La": 1.54, "Pt": -1.24, "Zn": 0.13, "Ge": -0.78}, "charges_of_unlike_sites_e": {"Ge1": -0.38, "Ge2": -0.98}, "mean_basin_volumes_Å3": {"La": 22.2, "Pt": 24.0, "Zn": 14.9, "Ge": 22.0}}, "structure": {"cell": {"a": 4.284, "c": 10.574}, "sites": [["La", "2g", 0, 0.5, 0.245], ["Pt", "1a", 0, 0, 0], ["Zn", "1c", 0.5, 0.5, 0.5], ["Zn", "1d", 0, 0, 0.5], ["Zn", "2g", 0, 0.5, 0.8707], ["Ge", "1b", 0.5, 0.5, 0], ["Ge", "2g", 0, 0.5, 0.6368]], "relaxed_in": "r²SCAN", "starting_structure": "a calculated one from the Alexandria database"}, "ground_state": {"method": "r²SCAN", "program": "our DFT code", "energy_above_hull_meV_per_atom": 59, "magnetic_order": "none"}, "run_times": {"this_property": ["Our DFT code, r²SCAN single point with Bader charges (10 atoms, 432 k-points): 28 s on 4 vCPUs (AMD EPYC)."]}}